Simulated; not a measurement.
{"formula": "Li5CoF8", "space_group": "Cmmm", "property": "effective masses", "method": {"name": "r²SCAN+U without spin–orbit coupling or phonons, as the bare bands' conductivity masses, averaged over each edge's carriers at 300 K", "program": "The DFT code and BoltzTraP2 26.3.1"}, "notes": ["A carrier's mass is the harmonic mean over directions.", "The distance to the next band is the least at one k-point, among the states within 0.1 eV of the edge.", "A density-of-states mass gives the effective density of states at 300 K, and can lie under the conductivity mass where a band isn't parabolic.", "Values are capped at 50 mₑ. A heavier mass is only rough, and the interpolation's noise can make it far too light.", "Coordinates of k are in the reciprocal axes of the conventional cell.", "The remaining notes are on the crystal's structure and ground state.", "In a compound of low-spin Fe, Co or Ni without moments, the gap in r²SCAN+U can be too wide as well as too narrow."], "caution": "Some of these results are doubtful; see the notes after them.", "values": {"electron_mass_mₑ": 16, "electron_masses_by_direction_mₑ": {"along c": 14, "along a": 14, "along b": 25}, "electron_density_of_states_mass_mₑ": 14, "effective_density_of_conduction_states_at_300_K_per_cm3": 1.3e+21, "conduction_bottom_at": "zone-boundary point k = (0, 1, 0)", "distance_to_the_next_conduction_band_eV": 0.01, "hole_mass_mₑ": 23, "hole_masses_by_direction_mₑ": {"along a": 7.9, "along c": "over 50", "along b": "over 50"}, "hole_density_of_states_mass_mₑ": 28, "effective_density_of_valence_states_at_300_K_per_cm3": 3.8e+21, "valence_top_at": "zone-boundary point k = (0.5, 0.5, 0)", "distance_to_the_next_valence_band_eV": 0.02}, "structure": {"cell": {"a": 5.677, "b": 8.097, "c": 5.759}, "sites": [["Li", "2a", 0, 0, 0], ["Li", "8m", 0.25, 0.25, 0.2304], ["Co", "2d", 0, 0, 0.5], ["F", "4i", 0, 0.2364, 0], ["F", "4j", 0, 0.2274, 0.5], ["F", "8o", 0.2229, 0, 0.2688]], "relaxed_in": "r²SCAN+U (U = 2.3 eV on Co)", "starting_structure": "a calculated one, made by putting other elements into a structure from the Materials Project or the Crystallography Open Database and relaxing it with the learned potential PET-OMat"}, "ground_state": {"method": "r²SCAN+U", "program": "dft", "energy_above_hull_meV_per_atom": 30, "magnetic_order": "none"}, "notes_on_the_results": {"notes": ["Holes, whose edge lies at the zone-boundary point k = (0.5, 0.5, 0): 7.90 mₑ along a, 240 along c and 440 along b, with a harmonic mean of 22.6. Their density-of-states mass, with all bands and valleys, is 28.4 mₑ. At the edge's own wavevector, the next band lies 0.20 eV lower. Among the states within 0.1 eV of the edge, that vertical distance falls to about 0.02 eV.", "A check of the slopes at some points suggests that the interpolation makes the electrons about 8% too heavy."], "on_the_method": {"known_error": "We have no test on bands as narrow as its electrons' and holes', whose masses depend strongly on the functional and the U, and whose real carriers often hop as small polarons."}}, "run_times": {"this_property": ["r²SCAN+U single point with band energies, 4 runs (14 atoms, 300 k-points): from 9 s (bands at 163 k-points) to 14 s (bands at 320 k-points) on 16 vCPUs, summing to 43 s.", "BoltzTraP2, band interpolation and Boltzmann transport (14 atoms, 5 bands, 203 irreducible k-points): 4 s on 4 vCPUs (AMD EPYC).", "Together these used 12 vCPU-minutes."]}}